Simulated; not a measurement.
{"material": "Pnma TiSi(110) on P6₃/mcm Mn₅Ge₃(10-10)", "family": "joints between two conductors", "design": {"substrate": "Mn5Ge3", "film": "TiSi", "fit": 1}, "method": "One abrupt interface between two stoichiometric slabs in vacuum, at 0 K, with the film strained to the substrate. Indices are on the axes of each space group's standard setting. Each crystal was relaxed beforehand in r²SCAN+rVV10 in VASP. The learned potential PET-MAD ranked its faces and endings, and with D3 chose the arrangement, and but for magnetic metals and some other magnets set the film's thinning and inner displacements and each slab's far face, which DFT holds as they are. r²SCAN+rVV10 in our DFT code (PAW, 480 eV, dipole correction) relaxed up to 6 Å on each side of the interface, and the same atoms of each slab alone, for up to three pairs of endings. The values are those of the pair with the highest work of separation less the cost of its two cuts, which is the potential's less what the bare slabs gain in DFT.", "check_against_measurements": {"summary": "The works were compared with published values for 30 pairs. The 6 pairs of solid elements, whose values rest on estimated surface energies, were 0.27 J/m² off (root mean square), but the 24 of a metal on a carbide, nitride or boride, mostly measured as liquid drops and then raised by 28% (the median by which the solid metals' calculated surface energies exceed their liquids' measured surface tensions), were 1.3 J/m² too high on average, and their differences hardly beat predicting none (1.15 against 1.26 J/m²). The work functions of 41 faces, nearly all of elements, were 0.31 eV off, and 0.11 eV too low on average. Works between other compounds, and the distance, are unchecked. About a fifth of the library was added after this comparison: most of its magnets, ordered alloys and semimetals, every crystal of over 24 atoms, and those with Pr, Nd or a noble gas.", "properties": {"work of separation": {"bar": "missed, with an error in a change of 1.18 J/m², against a bar of 0.45 and 1.44 for predicting no change", "least_change_taken_as_resolved": "1.45 J/m²"}, "contact potential": {"bar": "missed, with an error in a change of 0.41 eV, against a bar of 0.30 and 0.82 for predicting no change", "least_change_taken_as_resolved": "0.45 eV"}}}, "warnings": ["r²SCAN often makes a magnetic metal's moments too large, as it may Mn₅Ge₃'s.", "Nothing tests how far the two crystals would react in time, or whether this interface could be grown. Other faces, endings or oxygen contents can give very different values."], "substrate": {"formula": "Mn5Ge3", "space_group": "P6_3/mcm", "lattice_lengths_A": [7.166, 7.166, 4.981], "face": "(10-10)", "cells_in_the_ending": 1, "outer_planes_before_relaxing": "Ge₂, Mn₂ at 0.4 Å, Mn₂ at 1.0 Å, Mn₂Ge₂ at 2.5 Å", "on_the_relaxed_bare_face": "each element's outermost atom lies at a depth of 0.0 Å for Ge and 0.5 Å for Mn", "bare_work_function_eV": 4.82}, "film": {"formula": "TiSi", "space_group": "Pnma", "lattice_lengths_A": [6.5, 3.627, 4.988], "face": "(110)", "cells_in_the_ending": 1, "outer_planes_before_relaxing": "Ti, Si₂ at 0.6 Å, Ti at 1.1 Å, Ti at 1.6 Å", "on_the_relaxed_bare_face": "each element's outermost atom lies at a depth of 0.0 Å for Ti and 0.1 Å for Si", "note": "The lattice lengths are the unstrained crystal's, and the bare levels the strained film's.", "bare_work_function_eV": 4.07}, "fit": "1 cell of TiSi(110) on 1 of Mn₅Ge₃(10-10), with [001] along [0001], in 35.7 Å² and 64 atoms; the film is strained by −0.1% and −3.7% in the plane and +0.9% along its normal", "values": {"work_of_separation_J_per_m2": 2.64, "shortest_distance_across_A": 2.4, "contact_potential_eV": -0.75}, "standard_errors": {}, "definitions": {"work_of_separation_J_per_m2": "The energy to part the interface into two relaxed slabs, with the film still strained.", "shortest_distance_across_A": "The shortest distance between an atom of the substrate and one of the film.", "contact_potential_eV": "The film's work function less the substrate's, on the bare faces that join."}, "search": ["the learned potential PET-MAD, with D3's dispersion, relaxed 32 placings of 2 pairs of endings, and has a work of separation of 3.39 J/m² for this one", "Mn₅Ge₃ ends, before relaxing and in one cell of its face, in Ge₂, Mn₂ at 0.4 Å, Mn₂ at 1.0 Å, Mn₂Ge₂ at 2.5 Å", "TiSi ends, before relaxing and in one cell of its face, in Ti, Si₂ at 0.6 Å, Ti at 1.1 Å, Ti at 1.6 Å", "the potential has no spin, and was given V in place of Mn", "in the search, magnetic Mn₅Ge₃ kept its bulk's structure throughout"], "other_endings": ["in the same DFT with TiSi ending in Si, Ti at 0.4 Å, Ti at 0.9 Å, Si₂ at 1.4 Å (the cut goes through a plane of Si₂, and leaves it partly filled, with Si), which ranks 0.12 J/m² behind: contact potential −0.48 eV and work of separation 2.60 J/m², with a bare work function of 4.34 eV for TiSi and Si–Mn nearest across (its joined cell's furthest atom, of Mn, moved 1.28 Å; less sure, for a rearranged joined cell and an unsettled relaxation)"], "bonding": "shortest distance across 2.40 Å (Si–Ge, the film's atom first); contacts within 1.17 times their covalent radii and 0.7 Å of both atoms' shortest: Si–Ge 2.8 per nm² at 2.40 Å, Si–Mn 8.4 per nm² at 2.42–2.59 Å, Ti–Mn 8.4 per nm² at 2.58–3.06 Å, Ti–Ge 14.0 per nm² at 2.62–3.00 Å", "magnetism": ["bulk Mn₅Ge₃ is ferromagnetic, with 2.8 to 3.5 µB on Mn and 15.3 µB for each formula unit, which came lowest from 7 collinear starts in VASP's r²SCAN before it was relaxed, by 80 meV for each magnetic atom; longer and non-collinear orders weren't tried, and the real crystal's may differ", "in our DFT code's spheres, which differ from VASP's, its magnetic atoms nearest the interface have 2.8 to 3.5 µB on Mn, against 3.5 to 3.8 µB on Mn at the bare face; inside the slab they have 2.8 µB on Mn", "with spins started as in the bulk, the joined cell has 64.1 µB, and its parts 67.3"], "moments_of_the_structures_atoms_bohr_magnetons": [-0.18, -0.17, 3.45, 3.45, 3.7, 3.7, 3.47, 3.47, -0.18, -0.17, 3.42, 3.42, 2.76, 2.76, -0.17, -0.17, -0.16, -0.17, 2.8, 2.8, 3.29, 3.5, 3.41, 3.52, -0.18, -0.16, 3.49, 3.34, 2.93, 2.84, -0.13, -0.09, 0.04, -0.0, -0.0, 0.0, 0.06, -0.0, -0.0, -0.0, -0.0, -0.0, -0.0, 0.01, -0.0, -0.0, -0.0, 0.0, 0.0, 0.0, -0.0, 0.02, 0.0, -0.0, 0.0, -0.04, 0.0, 0.01, 0.01, 0.05, -0.11, -0.03, -0.02, -0.36], "structure": {"cell_A": [[4.981, 0.0, 0.0], [0.0, 7.166, 0.0], [0.0, 0.0, 38.4]], "symbols": "Ge Ge Mn Mn Mn Mn Mn Mn Ge Ge Mn Mn Mn Mn Ge Ge Ge Ge Mn Mn Mn Mn Mn Mn Ge Ge Mn Mn Mn Mn Ge Ge Ti Si Si Ti Ti Si Si Ti Ti Si Si Ti Ti Si Si Ti Ti Si Si Ti Ti Si Si Ti Ti Si Si Ti Ti Si Si Ti", "substrate_atoms": 32, "positions_from_the_learned_potential_A": [[3.74, 5.0, 7.07], [1.25, 2.17, 7.07], [0.0, 7.17, 7.46], [2.49, 7.17, 7.46], [1.25, 4.45, 8.03], [3.74, 2.72, 8.03], [3.74, 5.31, 9.52], [1.25, 1.85, 9.52], [3.74, 0.75, 9.52], [1.25, 6.41, 9.52], [3.74, 2.72, 11.02], [1.25, 4.45, 11.02], [0.0, 0.0, 11.59], [2.49, 0.0, 11.59], [1.25, 2.17, 11.97], [3.74, 5.0, 11.97], [3.74, 1.41, 13.28], [1.25, 5.75, 13.28], [0.0, 3.58, 13.66], [2.49, 3.58, 13.66], [1.25, 0.86, 14.23], [3.74, 6.3, 14.23], [3.74, 1.73, 15.73], [1.25, 5.44, 15.73], [3.74, 4.34, 15.73], [1.25, 2.83, 15.73], [3.74, 6.3, 17.23], [1.25, 0.86, 17.23], [0.0, 3.58, 17.8], [2.49, 3.58, 17.8], [1.25, 5.75, 18.18], [3.74, 1.41, 18.18], [0.26, 5.06, 31.33], [2.75, 5.8, 31.24], [0.12, 2.6, 31.04], [2.69, 3.34, 30.38], [3.95, 0.58, 29.91], [1.5, 1.19, 29.79], [3.98, 5.35, 29.24], [1.44, 6.03, 28.85], [0.18, 3.28, 28.43], [2.58, 3.98, 27.95], [0.15, 0.91, 27.71], [2.68, 1.59, 27.32], [3.95, 6.03, 26.79], [1.54, 6.72, 26.39], [4.03, 3.62, 26.13], [1.47, 4.32, 25.71], [0.19, 1.56, 25.23], [2.6, 2.27, 24.82], [0.12, 6.33, 24.54], [2.69, 7.03, 24.14], [3.94, 4.3, 23.63], [1.52, 4.98, 23.21], [4.04, 1.92, 22.97], [1.47, 2.6, 22.49], [0.24, 7.05, 22.13], [2.7, 0.51, 21.69], [0.07, 4.7, 21.3], [2.61, 5.32, 20.88], [3.88, 2.59, 20.52], [1.37, 3.33, 19.95], [4.2, 6.92, 19.81], [1.53, 0.88, 19.58]], "relaxed_positions_A": [[3.74, 5.0, 7.07], [1.25, 2.17, 7.07], [0.0, 7.17, 7.46], [2.49, 7.17, 7.46], [1.25, 4.45, 8.03], [3.74, 2.72, 8.03], [3.74, 5.31, 9.52], [1.25, 1.85, 9.52], [3.74, 0.75, 9.52], [1.25, 6.41, 9.52], [3.74, 2.72, 11.02], [1.25, 4.45, 11.02], [0.0, 0.0, 11.59], [2.49, 0.0, 11.59], [1.25, 2.17, 11.97], [3.74, 5.0, 11.97], [3.74, 1.39, 13.26], [1.24, 5.74, 13.31], [-0.0, 3.58, 13.69], [2.49, 3.58, 13.68], [1.25, 0.87, 14.15], [3.73, 6.26, 14.3], [3.77, 1.63, 15.67], [1.24, 5.34, 15.78], [3.73, 4.26, 15.81], [1.26, 2.77, 15.74], [3.7, 6.09, 17.49], [1.27, 0.65, 16.91], [-0.02, 3.42, 17.87], [2.46, 3.46, 17.91], [1.22, 5.61, 18.34], [3.68, 1.34, 18.09], [0.03, 5.06, 31.4], [2.51, 5.8, 31.31], [-0.12, 2.6, 31.11], [2.45, 3.34, 30.45], [3.71, 0.58, 29.98], [1.26, 1.19, 29.86], [3.74, 5.36, 29.31], [1.2, 6.03, 28.93], [-0.05, 3.28, 28.5], [2.35, 3.98, 28.02], [-0.09, 0.92, 27.78], [2.44, 1.59, 27.39], [3.72, 6.03, 26.86], [1.3, 6.72, 26.46], [3.8, 3.62, 26.2], [1.23, 4.33, 25.78], [-0.05, 1.57, 25.3], [2.37, 2.26, 24.87], [-0.12, 6.32, 24.61], [2.45, 7.01, 24.17], [3.71, 4.28, 23.68], [1.27, 4.95, 23.26], [3.81, 1.89, 23.01], [1.24, 2.56, 22.54], [-0.0, 7.0, 22.19], [2.43, 0.49, 21.7], [-0.15, 4.64, 21.31], [2.4, 5.28, 20.96], [3.71, 2.5, 20.51], [1.23, 3.26, 19.98], [3.93, 6.97, 19.91], [1.3, 0.8, 19.49]], "largest_force_eV_per_A": 0.044}, "run_times": ["structure search with the learned potential PET-MAD and D3 (64 atoms): 176 s on 16 vCPUs (AMD EPYC).", "r²SCAN+rVV10 relaxation of a slab in our DFT code, 7 runs (32 to 64 atoms): 33 to 1,679 s each on 16 vCPUs (AMD EPYC, Intel Xeon).", "r²SCAN+rVV10 single point of a slab in our DFT code, 2 runs (64 atoms): 238 to 275 s each on 60 vCPUs (AMD EPYC, Intel Xeon).", "r²SCAN+rVV10 single point of a slab in our DFT code, 3 runs (32 atoms): 71 to 173 s each on 16 vCPUs (Intel Xeon)."]}